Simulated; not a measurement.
{"material": "amorphous As₁₆Se₈₄", "family": "infrared chalcogenide glasses", "design": {"base": "Se", "second": "As", "second_percent": 16, "third": null, "third_percent": 0, "fourth": null, "fourth_percent": 0}, "nominal_atomic_percent": {"As": 16.0, "Se": 84.0}, "method": "One cell of this glass, which learned potentials quenched from the melt and DFT then relaxed. One cell's values scatter about the glass's. The melts were cooled under a load, which was chosen to bring six trial glasses near their measured densities. So fast a quench leaves more disorder than a real glass has, and the composition may really crystallise or unmix. VASP then calculated the cells in r²SCAN+rVV10 at one k-point, without spin. A cell counts as relaxed if no force is over 0.15 eV/Å. A learned potential proposes how the ions follow a strain or a field, and directions in which it slides are pinned. That can leave one cell's modulus a fifth too high. The moduli are Voigt's averages, an upper bound. Neighbours are counted within 0.4 Å of the sum of their covalent radii but not across four-membered rings, and their means are over the atoms. The mean bond length averages each kind of bond's median. The formation energy is from the elements' crystals and molecules, whose runs had their own cutoff and k-meshes, with no correction. The electrons' responses are plain r²SCAN's. The spectrum is of independent electrons on a finer mesh, with the empty bands raised by HSE06's shift. Tauc's line is fitted where α is 100,000 to 400,000 per cm. The index is at 1550 nm, from that spectrum alone. The index leaves out the defects' absorption, below the Tauc gap or under 0.25 eV in r²SCAN. A nearly gapless cell's index can be a fifth from the others'.", "check_against_measurements": {"summary": "Against measurements on chalcogenide films and glasses, this method's mean error, and its root-mean-square error in a change, were: density 3% low and 4% (32 cases, and 1 with no value); Young's modulus 14% low and 20% (32 cases); index 7% high and 11% (18 cases); dielectric constant κ 4% high and 24% (8 cases, and 2 with no value); Tauc gap 22% low and 29% (27 cases). Over amorphous materials of all sorts, they were 1% high and 2% for 50 bond lengths, and 1% high and 13% for 53 coordination numbers. Between like materials the Tauc gap did no better than predicting no change. There were too few cases to judge dielectric constant κ. No formation energy or thermal conductivity was compared.", "properties": {"density": {"bar": "met", "least_change_taken_as_resolved": "10%"}, "Young's modulus": {"bar": "missed, with an error in a change of 20%, against a bar of 13% and 44% for predicting no change", "least_change_taken_as_resolved": "22%"}, "refractive index": {"bar": "missed, with an error in a change of 11%, against a bar of 3.5% and 22% for predicting no change", "least_change_taken_as_resolved": "13%"}, "mean bond length": {"bar": "missed, with an error in a change of 2.7% among films, against a bar of 2% and 22% for predicting no change", "least_change_taken_as_resolved": "4%"}, "mean coordination number": {"bar": "missed, with an error in a change of 13% (15% among films), against a bar of 10% and 69% for predicting no change", "least_change_taken_as_resolved": "17%"}}, "failed": {"Tauc gap, between like materials": "an error in a change of 29%, against a bar of 9% and 24% for predicting no change"}}, "atoms_in_the_cell": {"As": 16, "Se": 84}, "density_g_per_cm3": 4.288, "youngs_modulus_gpa": 13.985, "mean_coordination": 2.16, "mean_bond_length_angstrom": 2.395, "formation_energy_ev_per_atom": 0.052, "static_dielectric_constant": 10.318, "refractive_index": 2.822, "tauc_gap_ev": 1.408, "bulk_modulus_gpa": 11.748, "shear_modulus_gpa": 5.372, "electronic_dielectric_constant": 7.84, "hse06_gap_between_levels_at_gamma_ev": 1.11, "failures": [], "structure_from_the_learned_potential": {"cubic_cell_side_angstrom": 14.425, "positions_angstrom": {"As": [[7.154, 13.215, 11.085], [9.692, 14.331, 9.04], [6.553, 5.071, 14.38], [7.831, 6.135, 11.392], [9.533, 8.252, 8.47], [3.542, 5.086, 12.969], [13.147, 4.58, 6.031], [4.335, 2.964, 5.286], [11.901, 5.518, 2.24], [14.355, 0.224, 4.801], [1.648, 8.71, 9.445], [1.412, 12.982, 11.574], [6.049, 6.156, 8.359], [2.661, 10.878, 6.598], [8.096, 9.507, 5.722], [1.95, 14.132, 0.709]], "Se": [[0.78, 5.385, 3.605], [1.792, 6.018, 14.349], [1.455, 0.549, 12.923], [5.103, 1.776, 12.754], [4.256, 4.636, 3.521], [12.805, 8.964, 2.066], [1.495, 11.776, 0.322], [11.958, 2.69, 6.966], [3.646, 3.006, 14.234], [1.235, 10.933, 8.54], [10.791, 10.174, 2.089], [0.287, 1.325, 6.889], [8.724, 12.277, 3.5], [10.688, 4.144, 0.634], [13.814, 8.417, 6.328], [0.161, 8.915, 12.56], [13.728, 12.357, 5.345], [8.196, 5.365, 9.062], [6.875, 0.992, 4.539], [0.144, 5.024, 11.406], [2.806, 8.894, 2.391], [11.833, 13.548, 8.111], [3.388, 11.049, 1.589], [2.343, 9.219, 11.699], [7.303, 8.172, 1.566], [0.666, 3.388, 5.318], [8.474, 14.322, 14.404], [2.922, 8.491, 6.351], [13.323, 10.429, 11.288], [0.781, 0.061, 9.793], [11.561, 4.175, 10.007], [3.842, 8.359, 8.51], [3.242, 0.18, 7.217], [7.141, 10.111, 0.248], [5.095, 3.926, 8.41], [6.827, 0.856, 10.045], [2.39, 4.505, 10.911], [9.041, 1.214, 3.763], [13.556, 12.553, 12.253], [6.071, 9.881, 4.49], [7.395, 9.299, 8.007], [11.214, 5.544, 11.946], [8.469, 6.581, 0.297], [8.541, 7.176, 5.362], [6.5, 12.227, 4.241], [6.404, 13.682, 0.782], [9.399, 8.855, 10.798], [11.431, 7.793, 11.377], [5.298, 13.469, 7.13], [10.577, 0.805, 11.105], [11.09, 10.12, 7.946], [9.833, 12.018, 5.552], [7.422, 3.94, 12.489], [7.043, 3.229, 1.404], [9.788, 3.64, 6.48], [14.287, 0.525, 1.62], [3.869, 7.321, 1.118], [11.143, 1.87, 1.017], [13.056, 7.284, 8.27], [2.957, 0.865, 9.483], [14.375, 5.396, 7.932], [3.122, 4.117, 7.078], [4.859, 13.98, 13.399], [6.937, 0.683, 7.034], [9.786, 12.483, 13.639], [2.995, 1.862, 3.566], [9.669, 3.48, 4.17], [12.643, 7.153, 0.601], [5.718, 9.918, 11.157], [13.818, 4.095, 2.256], [2.215, 14.107, 4.133], [6.619, 4.53, 3.309], [9.685, 2.808, 10.22], [11.167, 14.071, 5.953], [6.469, 6.223, 5.833], [11.75, 9.407, 5.802], [11.37, 12.155, 0.901], [8.929, 12.196, 9.707], [12.981, 1.156, 14.148], [1.107, 10.969, 4.727], [5.128, 10.201, 13.468], [0.021, 4.364, 13.627], [5.647, 6.891, 11.191], [5.193, 12.048, 10.26]]}}, "structure_relaxed_by_dft": {"cubic_cell_side_angstrom": 14.476, "positions_angstrom": {"As": [[7.283, 13.483, 11.134], [9.932, 0.053, 9.04], [6.422, 5.182, 0.055], [7.849, 6.204, 11.496], [9.453, 8.621, 8.765], [3.584, 5.258, 12.951], [13.183, 4.619, 6.153], [4.302, 2.753, 5.299], [11.819, 5.349, 1.96], [0.026, 14.383, 4.876], [1.796, 8.976, 9.205], [1.482, 13.205, 11.478], [6.041, 5.495, 8.76], [3.078, 10.735, 6.17], [8.179, 9.243, 5.838], [1.825, 14.167, 0.707]], "Se": [[0.681, 5.486, 3.023], [2.038, 6.422, 14.416], [1.378, 0.591, 12.963], [5.027, 1.884, 12.907], [4.074, 4.586, 3.706], [12.726, 8.789, 1.983], [1.629, 11.815, 0.104], [11.861, 2.866, 7.182], [3.558, 3.241, 14.327], [2.317, 11.216, 8.371], [10.802, 10.083, 1.989], [0.495, 1.407, 6.705], [9.065, 12.603, 3.308], [10.512, 3.916, 0.489], [13.807, 8.561, 7.068], [0.211, 9.051, 12.254], [14.112, 12.251, 5.999], [8.358, 5.305, 9.246], [7.022, 1.266, 4.532], [0.003, 5.375, 12.223], [2.64, 9.064, 2.438], [11.995, 13.694, 8.071], [3.412, 11.085, 1.501], [2.446, 9.351, 11.5], [7.339, 8.292, 1.568], [0.411, 3.233, 5.12], [8.423, 14.298, 0.114], [2.893, 8.294, 6.172], [13.53, 10.514, 10.838], [1.16, 0.442, 9.743], [11.415, 4.409, 10.236], [3.77, 7.934, 8.306], [3.618, 14.462, 7.192], [7.232, 10.171, 0.196], [4.501, 3.441, 8.891], [6.84, 1.108, 10.229], [2.015, 4.766, 11.154], [9.199, 1.305, 3.726], [13.632, 12.636, 11.855], [6.363, 9.992, 4.457], [7.263, 9.423, 8.035], [10.957, 5.783, 12.168], [8.396, 6.597, 0.304], [8.075, 6.799, 5.685], [7.095, 12.244, 4.567], [6.296, 13.795, 0.924], [9.245, 9.137, 11.112], [11.288, 8.034, 11.51], [5.769, 13.561, 7.201], [10.743, 0.798, 11.217], [10.816, 10.447, 7.948], [11.001, 12.301, 4.624], [7.188, 4.088, 12.517], [6.911, 3.37, 1.553], [9.786, 3.735, 6.468], [14.115, 0.246, 1.644], [3.768, 7.34, 1.355], [10.986, 1.667, 1.029], [13.229, 6.946, 8.733], [3.486, 0.754, 9.51], [0.118, 5.196, 8.009], [3.058, 3.896, 7.12], [4.784, 14.133, 13.601], [7.161, 0.949, 6.919], [9.632, 12.464, 13.601], [2.926, 1.648, 3.614], [9.828, 3.58, 4.144], [12.442, 7.063, 0.393], [5.814, 10.18, 11.11], [13.903, 4.005, 1.857], [2.363, 13.89, 4.166], [6.404, 4.794, 3.322], [9.694, 2.802, 10.511], [11.369, 14.335, 5.887], [5.955, 6.208, 6.399], [11.702, 9.086, 6.23], [11.359, 12.019, 0.621], [8.817, 12.47, 9.466], [12.746, 0.726, 14.228], [1.011, 10.843, 4.778], [5.207, 10.106, 13.422], [13.986, 3.672, 13.691], [5.634, 6.942, 10.615], [5.247, 12.337, 10.425]]}}, "run_times": ["melt and quench on a learned NEP in LAMMPS, and an anneal on PET-MAD-S 1.6, 6 runs (100 atoms): 691 to 1,151 s each on 4 vCPUs (AMD EPYC, Intel Xeon).", "r²SCAN+rVV10 relaxation in VASP, 6 runs (100 atoms): 718 to 1,478 s each on 16 vCPUs (AMD EPYC, Intel Xeon).", "r²SCAN response to a field in VASP, with no result, 2 runs: 77 to 5,073 s each on 16 vCPUs (AMD EPYC).", "r²SCAN+rVV10 elastic constants in VASP, 6 runs (100 atoms): 667 to 1,544 s each on 16 vCPUs (AMD EPYC).", "HSE06 levels in VASP, 4 runs (100 atoms): 198 to 293 s each on 16 vCPUs (AMD EPYC).", "r²SCAN optical spectrum in VASP, 4 runs (100 atoms): 544 to 752 s each on 16 vCPUs (AMD EPYC).", "r²SCAN response to a field in VASP, 2 runs (100 atoms): 1,274 to 1,619 s each on 16 vCPUs (AMD EPYC, Intel Xeon).", "r²SCAN+rVV10 force constants in VASP, 2 runs (100 atoms): 526 to 732 s each on 16 vCPUs (AMD EPYC, Intel Xeon)."]}